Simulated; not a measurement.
{"formula": "ErAu2", "space_group": "I4/mmm", "property": "relaxed structure and ground state", "method": {"name": "vdW-DF-cx", "program": "VASP 6.6.1", "in_general": "The crystal is relaxed with density functional theory in VASP, a plane-wave PAW code, using vdW-DF-cx, a nonlocal van der Waals functional, with spin. DFT starts from a learned potential's guess (PET-MAD or PET-OMat) where that lies near the starting structure, and from the starting structure too where the guess goes far. A few collinear magnetic orders are tried wherever a moment survives, and the relaxation keeps the starting symmetry unless such an order lowers it. All this is at 0 K, for perfectly ordered crystals, without zero-point energy, spin–orbit coupling or a Hubbard U. VASP gives the energies, forces and stresses, and our own optimiser moves the atoms and the cell, with the stress corrected for the finite cutoff.", "caveats": ["Holding 4f in the core can leave false steps in formation energy against La and Lu, which keep it in the valence. We haven't measured them in vdW-DF-cx. A frozen 4f shell overstates the lanthanides' contraction. In our r²SCAN tests against measured cells, insulators' volumes were typically 2% too large with Pr or Nd and 1 to 2% too small with Dy to Tm, against 0.5% too large with Y, La or Lu.", "Our PAW files hold the 4f electrons of Er in the core, as those of a trivalent ion, so its 4f moments and levels are left out unless a method treats that shell by name."]}, "notes": ["Er is calculated as trivalent, with its 4f electrons held in the core, so their moment and levels are left out.", "Holding 4f in the core can leave false steps in formation energy against La and Lu, which keep it in the valence. We haven't measured them in vdW-DF-cx. A frozen 4f shell overstates the lanthanides' contraction. In our r²SCAN tests against measured cells, insulators' volumes were typically 2% too large with Pr or Nd and 1 to 2% too small with Dy to Tm, against 0.5% too large with Y, La or Lu."], "structure": {"cell": {"a": 3.653, "c": 8.898}, "sites": [["Er", "2a", 0, 0, 0], ["Au", "4e", 0, 0, 0.3348]], "relaxed_in": "vdW-DF-cx", "starting_structure": "a measured one from the Crystallography Open Database", "before_relaxation": {"space_group": "I4/mmm", "cell": {"a": 3.662, "c": 8.92}, "sites": [["Er", "2a", 0, 0, 0], ["Au", "4e", 0, 0, 0.333]]}}, "values": {"volume_Å3_per_atom": 19.79, "density_g_per_cm3": 15.7, "formation_energy_eV_per_atom": -0.922, "band_gap_eV": 0.0, "magnetic_order_without_4f_moments": "none"}, "measured": ["Measured at an unlisted temperature: a = 3.662 Å and c = 8.920 Å (Atoji, The Journal of Chemical Physics, 1972; COD 1510393). The relaxed volume is 0.7% smaller. In the measured cell, the relaxed fractional coordinates put every atom within 0.02 Å of its measured place."], "notes_on_the_results": {"notes": ["Relaxed ErAu₂: space group I4/mmm, 3 atoms in the primitive cell, 19.79 Å³ per atom, 15.70 g/cm³", "Neighbours: Er has 10 Au (8 at 2.97 and 2 at 2.98 Å) and 4 Er at 3.65 Å. Au has 5 Au (1 at 2.94 and 4 at 2.99 Å) and 5 Er (4 at 2.97 and 1 at 2.98 Å).", "Formation energy: −0.922 eV per atom, from hcp Er (space group P6_3/mmc) and fcc Au (space group Fm-3m).", "Magnetism: no moments. No lower state came from starting with parallel spins. Er's 4f moment is left out, since its 4f electrons are held in the core.", "Band gap (vdW-DF-cx): none, so it is a metal. The density of states at the Fermi level, averaged over about 0.1 eV, is 0.33 per eV per atom."]}, "run_times": {"this_calculation": ["VASP, vdW-DF-cx single point, 3 runs (3 atoms, light settings): from 22 s (400 k-points) to 29 s (400 k-points, spin-polarised) on 16 vCPUs, summing to 74 s.", "The learned potential PET-OMat, finite-difference Hessian to precondition DFT's relaxation, 2 runs (3 atoms): 8 to 9 s each on 4 vCPUs (Intel Xeon).", "VASP, vdW-DF-cx relaxation, 2 runs (3 atoms): 1.8 min (400 k-points, 4 steps) and 2.5 min (1,944 k-points, 3 steps) on 16 vCPUs (Intel Xeon).", "VASP, vdW-DF-cx single point with band energies (3 atoms, 864 k-points, bands at 172 k-points): 50 s on 16 vCPUs (Intel Xeon).", "Together these used 1.7 vCPU-hours."]}}